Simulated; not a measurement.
{"formula": "Li3Mg2PuO6", "space_group": "C2/m", "property": "magnetic ground state among collinear orders", "method": {"name": "r²SCAN+U (U = 1 eV on Pu)", "program": "dft", "known_error": "Our tests don't give its error for the magnetic order of a compound of Np or Pu, and it can choose the wrong order, or give one to a crystal that really has none."}, "notes": ["The moments are spins alone, and a site's is that within a sphere whose radius is about 0.4 of its atom's shortest bond.", "A label such as O1 counts that element's sites, in the structure's order.", "The values with spin–orbit coupling rest on a further run, with no atom moved and the spins started along c. All the others leave it out. A small change in an actinide's spin doesn't show that the coupling matters little.", "The moments on plutonium are the spins alone, without the orbital moment, which opposes the spin and is usually as large or larger. The real moments on plutonium, and their order, may be quite different, or they may vanish."], "caution": "Some of these results are doubtful; see the notes after them.", "structure": {"cell": {"a": 5.312, "b": 9.357, "c": 5.174, "beta": 108.19}, "sites": [["Li", "2a", 0, 0, 0], ["Li", "4g", 0, 0.309, 0], ["Mg", "4h", 0, 0.1673, 0.5], ["Pu", "2d", 0, 0.5, 0.5], ["O", "4i", 0.2343, 0, 0.728], ["O", "8j", 0.2416, 0.3312, 0.7347]], "relaxed_in": "r²SCAN+U (U = 1 eV on Pu)", "starting_structure": "a calculated one from the Alexandria database"}, "values": {"magnetic_order": "antiferromagnetic", "kind_of_order_is_decided_in_this_method": true, "net_moment_μB_per_formula_unit": 0.0, "site_moments_μB": {"Pu": [2.73, -2.73], "O1": [0.04, -0.04]}, "with_spin_orbit": {"sizes_of_spin_moments_μB": {"Pu": 2.56}}, "without_it_on_the_same_k_points": {"sizes_of_spin_moments_μB": {"Pu": 2.73}}, "list_of_orders": [{"order": "the ground state's order (spins opposed in none of the Pu–Pu pairs at 5.17 Å, all at 5.31 Å and half at 5.38 Å)", "energy_meV_per_magnetic_atom": -2.3}, {"order": "spins opposed in all of the Pu–Pu pairs at 5.17 Å, none at 5.31 Å and all at 5.38 Å", "energy_meV_per_magnetic_atom": -2.1}, {"order": "spins opposed in none of the Pu–Pu pairs at 5.17 Å, none at 5.31 Å and all at 5.38 Å", "energy_meV_per_magnetic_atom": -2.0}, {"order": "spins opposed in all of the Pu–Pu pairs at 5.17 Å, all at 5.31 Å and half at 5.38 Å", "energy_meV_per_magnetic_atom": -1.8}, {"order": "parallel spins", "energy_meV_per_magnetic_atom": 0}]}, "ground_state": {"method": "r²SCAN+U", "program": "dft", "energy_above_hull_meV_per_atom": 51}, "notes_on_the_results": {"notes": ["By their coarse meshes of k-points, the list's energies can be several meV off.", "Spins are parallel out to 5.17 Å, and opposed in all of the Pu–Pu pairs at 5.31 Å and in half at 5.38 Å. The spins form alternating (110) layers, 4.4 Å apart.", "This is the lowest state found from seven collinear starts. The list's distances and energies, per Pu, are from rougher runs with fewer k-points, on the structure relaxed from parallel spins. With the full k-points, and relaxed only where that promised a gain, this state lies 0.5 meV per Pu below parallel spins. Relaxing this order promised next to no gain, so its structure is the one to which the parallel start relaxed. The list leaves out further states, from −0.8 up.", "The electrons with a U may settle in several states, and this is the lowest that a search found in this cell."]}}